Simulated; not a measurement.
{"formula": "Ta4Ru5Al", "space_group": "P4/mmm", "property": "relaxed structure and formation energy", "method": {"name": "r²SCAN", "program": "dft", "known_error": "On alloys and other crystals with few anions or none in our tests, it missed measured formation enthalpies by 0.05 eV per atom and volumes by 1.5% on average. Its competing phases and elements may have used any of our builds. Put on one zero, their energies agreed within 0.13 meV per atom in nine of ten, but about one magnetic run in fifty ended in another state."}, "notes": ["A learned potential took the relaxation's first steps, and DFT finished it. No distortion of lower symmetry was looked for, except any that an order of spins or orbitals brings, so the crystal may be unstable against one.", "The values with spin–orbit coupling rest on a further run, with no atom moved and the spins started along c. All the others leave it out.", "The hull is built from a list of measured and predicted phases of these elements, in the same method. Most of those were relaxed by a learned potential and then loosely by DFT, which in a few left the potential's cell as it was.", "In our tests the cohesive energies of 22 transition metals missed by 0.4 eV per atom on average, and a compound carries its elements' errors in proportion.", "The states at the Fermi level are averaged over about 0.1 eV.", "A label such as Ta1 counts that element's sites, in the structure's order.", "The formation energy is relative to bcc Ta, hcp Ru and fcc Al.", "Our list of phases has no other structure of this formula, so none was compared."], "caution": "Some of these results are doubtful; see the notes after them.", "structure": {"cell": {"a": 3.072, "c": 16.182}, "sites": [["Ta", "2g", 0, 0, 0.1046], ["Ta", "2g", 0, 0, 0.3108], ["Ru", "1c", 0.5, 0.5, 0], ["Ru", "2h", 0.5, 0.5, 0.2126], ["Ru", "2h", 0.5, 0.5, 0.4069], ["Al", "1b", 0, 0, 0.5]], "relaxed_in": "r²SCAN", "before_relaxation": {"source": "a calculated one from the Alexandria database", "space_group": "P4/mmm", "cell": {"a": 3.084, "c": 16.356}, "sites": [["Ta", "2g", 0, 0, 0.1044], ["Ta", "2g", 0, 0, 0.3108], ["Ru", "1c", 0.5, 0.5, 0], ["Ru", "2h", 0.5, 0.5, 0.2116], ["Ru", "2h", 0.5, 0.5, 0.4072], ["Al", "1b", 0, 0, 0.5]]}}, "values": {"formation_energy_eV_per_atom": -0.505, "energy_above_hull_meV_per_atom": 86, "cohesive_energy_eV_per_atom": 7.19, "band_gap_eV": 0.0, "states_at_fermi_level_per_eV_per_atom": 0.61, "unenhanced_sommerfeld_coefficient_mJ_per_K2_per_mol_of_atoms": 1.43, "density_g_per_cm3": 13.66, "volume_Å3_per_atom": 15.27, "magnetic_order": "ferromagnetic", "kind_of_order_is_decided_in_this_method": false, "net_moment_μB_per_formula_unit": 0.68, "formation_energy_with_spin_orbit_eV_per_atom": -0.513, "band_gap_with_spin_orbit_eV": 0.0, "states_at_fermi_level_with_spin_orbit_per_eV_per_atom": 0.63, "dimensions_of_bonding": 3, "is_polar": false, "nearest_neighbours_Å": {"Ru–Al": 2.64, "Ta–Ru": 2.67}, "neighbours": {"Ta1": "8 Ru (4 at 2.75 and 4 at 2.79 Å) and 6 Ta (4 at 3.07, 1 at 3.34 and 1 at 3.38 Å)", "Ta2": "8 Ru (4 at 2.67 and 4 at 2.69 Å), 1 Al at 3.06 Å and 5 Ta (4 at 3.07 and 1 at 3.34 Å)", "Ru1": "8 Ta at 2.75 Å and 4 Ru at 3.07 Å", "Ru2": "8 Ta (4 at 2.69 and 4 at 2.79 Å) and 5 Ru (4 at 3.07 and 1 at 3.14 Å)", "Ru3": "4 Al at 2.64 Å, 4 Ta at 2.67 Å and 6 Ru (1 at 3.01, 4 at 3.07 and 1 at 3.14 Å)", "Al": "8 Ru at 2.64 Å, 2 Ta at 3.06 Å and 4 Al at 3.07 Å"}, "lowest_mixture_of_other_formulas": [{"formula": "TaRu", "space_group": "P2/m", "share_of_atoms": 0.6, "formation_energy_eV_per_atom": -0.429, "structure_is_from": "our own calculations"}, {"formula": "Ru2TaAl", "space_group": "Fm-3m", "share_of_atoms": 0.4, "formation_energy_eV_per_atom": -0.833, "structure_is_from": "the Materials Project"}], "energy_above_that_mixture_meV_per_atom": 86}, "notes_on_the_results": {"notes": ["Another state ties with parallel spins, which are shown by convention.", "The magnetic order is undecided, since the lowest states are too close to rank with confidence. DFT often gives a metal weak moments that the real one lacks, so this one's may not be real."]}, "run_times": {"relaxation_and_ground_state": ["The learned potential PET-MAD, first guess at the structure, which DFT may not use (10 atoms): 15 s on 4 vCPUs (AMD EPYC).", "r²SCAN single point, 7 runs (10 atoms): from 8 s (50 k-points, spin-polarised) to 32 s (576 k-points, spin-polarised) on 4 vCPUs, summing to 2.2 min.", "r²SCAN single point, 11 runs (20 atoms, spin-polarised): from 7 s to 41 s (both of those: 128 k-points, light settings) on 16 vCPUs, summing to 3.5 min.", "r²SCAN relaxation, 6 runs: from 8 s (10 atoms, 288 k-points, 4 steps) to 54 s (20 atoms, 288 k-points, spin-polarised, 5 steps) on 16 vCPUs (Intel Xeon), summing to 2.7 min.", "r²SCAN single point with band energies (10 atoms, 576 k-points, bands at 162 k-points, spin-polarised): 37 s on 16 vCPUs (AMD EPYC).", "r²SCAN single point with density of states (10 atoms, 162 k-points, 1,296-point k-mesh for the density of states, spin-polarised): 19 s on 16 vCPUs (Intel Xeon).", "r²SCAN+SOC single point with density of states (10 atoms, 162 k-points, 1,296-point k-mesh for the density of states): 58 s on 16 vCPUs (Intel Xeon).", "Together these used 2.3 vCPU-hours."]}}